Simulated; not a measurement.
{"formula": "KUVO6", "space_group": "P2_1/c", "property": "relaxed structure and formation energy", "method": {"name": "r²SCAN", "program": "dft", "known_error": "On compounds of Pa to Cm in our tests, with or without rVV10, it missed over 50 measured formation enthalpies by 0.07 to 0.08 eV per atom and 147 volumes by 2.2% on average. Its competing phases and elements may have used any of our builds. Put on one zero, their energies agreed within 0.13 meV per atom in nine of ten, but about one magnetic run in fifty ended in another state."}, "notes": ["The values with spin–orbit coupling rest on a further run, with no atom moved. All the others leave it out. With Pa to Cm we haven't tested the coupling's effect on the formation energy against measurement, and it can differ much between functionals and between programs.", "The hull is built from a list of measured and predicted phases of these elements, in the same method. Most of those were relaxed by a learned potential and then loosely by DFT, which in a few left the potential's cell as it was.", "In our tests the cohesive energies of 22 transition metals missed by 0.4 eV per atom on average, and a compound carries its elements' errors in proportion.", "In our tests the cohesive energies of Th to Cm missed by up to 1 eV per atom.", "A label such as O1 counts that element's sites, in the structure's order.", "The formation energy is relative to bcc K, α-U, bcc V and O₂ molecules.", "Uranium has no stable isotope, so this crystal is radioactive.", "Where empty 5f levels set the gap, that in r²SCAN can be far narrower than a hybrid functional's, and we haven't tested it against measurement.", "With spin–orbit coupling a gap in r²SCAN is usually too narrow, so it needn't be nearer the real one than the gap without."], "caution": "Some of these results are doubtful; see the notes after them.", "structure": {"cell": {"a": 7.079, "b": 8.28, "c": 10.502, "beta": 102.88}, "sites": [["K", "4e", 0.0061, 0.1758, 0.3136], ["U", "4e", 0.4994, 0.5201, 0.683], ["V", "4e", 0.3808, 0.6446, 0.0167], ["O", "4e", 0.1542, 0.6204, 0.9505], ["O", "4e", 0.2484, 0.037, 0.1614], ["O", "4e", 0.2477, 0.0762, 0.7923], ["O", "4e", 0.3994, 0.7079, 0.1865], ["O", "4e", 0.4467, 0.6554, 0.4804], ["O", "4e", 0.5251, 0.5588, 0.9028]], "relaxed_in": "r²SCAN", "before_relaxation": {"source": "a calculated one from the Materials Project", "space_group": "P2_1/c", "cell": {"a": 7.157, "b": 8.245, "c": 10.839, "beta": 103.2}, "sites": [["K", "4e", 0.0301, 0.1807, 0.3262], ["U", "4e", 0.4905, 0.5046, 0.6785], ["V", "4e", 0.3811, 0.6425, 0.0256], ["O", "4e", 0.1489, 0.6088, 0.976], ["O", "4e", 0.2396, 0.0624, 0.143], ["O", "4e", 0.2546, 0.0647, 0.7863], ["O", "4e", 0.4038, 0.7197, 0.1913], ["O", "4e", 0.4428, 0.6561, 0.4828], ["O", "4e", 0.4789, 0.5409, 0.8908]]}}, "values": {"formation_energy_eV_per_atom": -2.909, "energy_above_hull_meV_per_atom": 9, "cohesive_energy_eV_per_atom": 6.02, "band_gap_eV": 2.44, "gap_is_direct": true, "least_direct_gap_eV": 2.44, "density_g_per_cm3": 4.69, "volume_Å3_per_atom": 16.67, "magnetic_order": "none", "formation_energy_with_spin_orbit_eV_per_atom": -2.924, "band_gap_with_spin_orbit_eV": 2.09, "least_direct_gap_with_spin_orbit_eV": 2.09, "dimensions_of_bonding": 3, "is_polar": false, "nearest_neighbours_Å": {"V–O": 1.61, "U–O": 1.8, "K–O": 2.71}, "neighbours": {"K": "8 O at 2.71 to 3.53 Å [1 more O at 3.93 Å]", "U": "7 O (2 at 1.80 to 1.81 and 5 at 2.30 to 2.36 Å, the nearest two 179° apart) [distorted UO₇ pentagonal bipyramid]", "V": "5 O at 1.61 to 1.93 Å [VO₅ square pyramid]", "O1": "1 V at 1.61 Å and 3 K (1 at 2.92, 1 at 2.98 and 1 at 3.23 Å)", "O2": "1 U at 1.80 Å and 2 K at 2.84 and 3.53 Å", "O3": "1 U at 1.81 Å and 2 K at 2.71 and 2.82 Å", "O4": "1 V at 1.84 Å, 2 U at 2.35 and 2.36 Å and 1 K at 2.88 Å", "O5": "1 V at 1.78 Å and 2 U at 2.34 and 2.36 Å", "O6": "2 V at 1.88 and 1.93 Å (104° apart) and 1 U at 2.30 Å"}, "shortest_distances_of_other_pairs_Å": {"V–V": 2.99, "U–V": 3.29, "K–V": 3.59, "U–U": 3.86, "K–U": 3.9}, "lowest_mixture_of_other_formulas": [{"formula": "K6U5V2O23", "space_group": "P2_1/c", "share_of_atoms": 0.593, "formation_energy_eV_per_atom": -2.978, "structure_is_from": "the Materials Project"}, {"formula": "UV2O8", "space_group": "Pnma", "share_of_atoms": 0.317, "formation_energy_eV_per_atom": -2.782, "structure_is_from": "the Materials Project"}, {"formula": "K3V5O14", "space_group": "P31m", "share_of_atoms": 0.09, "formation_energy_eV_per_atom": -2.544, "structure_is_from": "the Materials Project"}], "energy_above_that_mixture_meV_per_atom": -33}, "measured": ["Measured: volume 15.65 Å³/atom (diffraction)."], "notes_on_the_results": {"notes": ["DFT reaches this structure both by itself and after a learned potential has taken the relaxation's first steps. No distortion of lower symmetry was looked for, except any that an order of spins or orbitals brings, so the crystal may be unstable against one.", "Through its 7 O, U shares edges with 1 U and 2 V, and corners with 2 U and 2 V. Through its 5 O, V shares edges with 2 U and 1 V, and corners with 2 U. That count leaves out K.", "The crystal lies 9 meV per atom above another structure of this formula, one from the Materials Project in space group P2_1/c too but with its atoms arranged differently. That structure has a formation energy of −2.918 eV per atom and 15.9 Å³ per atom, and is listed with 36 atoms in its primitive cell. On its own mesh of k-points, that structure's gap is 2.4 eV in r²SCAN.", "No moments survive from a start with parallel spins.", "The band gap is direct, at Γ.", "Its band edges weren't searched for again with spin–orbit coupling, so its gap with that may be too wide."]}, "run_times": {"relaxation_and_ground_state": ["The learned potential PET-OMat, first guess at the structure, which DFT may not use (36 atoms): 8 s on 4 vCPUs (Intel Xeon).", "r²SCAN single point, 3 runs (36 atoms): from 25 s to 37 s (both of those: 24 k-points, spin-polarised) on 16 vCPUs (Intel Xeon), summing to 89 s.", "r²SCAN single point (36 atoms, 12 k-points): 41 s on 4 vCPUs (Intel Xeon).", "r²SCAN relaxation, 2 runs (36 atoms, 9 steps): 98 s (12 k-points) and 4.4 min (24 k-points) on 16 vCPUs (Intel Xeon).", "r²SCAN single point with band energies, 2 runs (36 atoms, 24 k-points): 18 s (bands at 5 k-points) and 49 s (bands at 68 k-points) on 16 vCPUs (Intel Xeon).", "r²SCAN+SOC single point with band energies (36 atoms, 12 k-points, bands at 12 k-points): 33 s on 16 vCPUs (Intel Xeon).", "Together these used 2.5 vCPU-hours."]}}